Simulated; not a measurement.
{"formula": "Sr2GeO4", "space_group": "P2_1/c", "property": "point defect", "of": {"defect": "Tb on Sr's site", "site": ["Sr", "4e", 0.0193, 0.0028, 0.3002]}, "method": {"name": "r²SCAN supercell at one k-point, searched from several starting structures in PBEsol, corrected for its size, and set against HSE06's band edges, with the energies of the states that are stable or nearly so from a larger supercell of 252 atoms, with the 4f electrons of Tb held in the core, as many as Tb³⁺ has", "program": "VASP 6.6.1, with our DFT code for the band edges and the permittivity, and pydefect 0.10.1 for the correction", "known_error": "This sort of defect wasn't checked systematically, but donors' levels deeper than 0.1 eV were 0.4 eV from measured ones on average, and anion vacancies' 0.6 eV; any level at which the 4f shell of Tb gains or loses an electron is missing, and so is any charge that needs one; formation energies were 0.5 eV off for Schottky and Frenkel pairs, nearly all in halides, and a like calculation of neutral oxygen vacancies was 0.8 eV off; those tests had no larger supercell."}, "notes": ["The competing phases have Tb only as trivalent, so a real phase with another valence could raise the defect's least cost.", "Only the nearest neighbours are listed, so longer bonds may be left out. An element's sites are numbered in the order in which the structure lists them. HSE06 often makes so wide a gap too narrow, by a few tenths of an eV or, in the widest, by over 2 eV, so levels may lie further from one edge or both than is given, and one just inside the true gap may be missed. The edges' error also passes into the formation energies of charged states, and of those with a shallow or localised carrier.", "The remaining notes are on the crystal's structure and ground state.", "The gap in r²SCAN is typically 20 to 30% too narrow, by our tests."], "caution": "Some of these results are doubtful; see the notes after them.", "structure": {"cell": {"a": 5.843, "b": 7.218, "c": 11.095, "beta": 116.92}, "sites": [["Sr", "4e", 0.0193, 0.0028, 0.3002], ["Sr", "4e", 0.2994, 0.6535, 0.571], ["Ge", "4e", 0.347, 0.217, 0.5821], ["O", "4e", 0.1437, 0.1693, 0.1379], ["O", "4e", 0.2653, 0.1709, 0.9253], ["O", "4e", 0.2754, 0.5176, 0.061], ["O", "4e", 0.3268, 0.7472, 0.3081]], "relaxed_in": "r²SCAN", "starting_structure": "a calculated one from the Materials Project"}, "values": {"host_band_gap_eV": 5.52, "stable_charges": null, "transition_levels": [{"charges": "+1/0", "above_valence_band_eV": null, "below_conduction_band_eV": null}, {"charges": "0/-1", "above_valence_band_eV": null, "below_conduction_band_eV": null}], "formation_energy_with_fermi_level_at_valence_band_top_eV": {"+1": -2.9, "0": null, "-1": 6.31}, "formation_energy_with_fermi_level_in_mid_gap_eV": -0.14, "growth_for_these_energies": {"favours_the_defect": "most", "chemical_potentials_from_elements_at_0_K_eV": {"Tb": -4.99, "Sr": -3.35}, "in_equilibrium_with": ["elemental Ge", "solid Tb₄GeO₈ (structure by analogy)"]}, "unpaired_electrons_outside_4f_shells": {"+1": 0, "0": 1, "-1": 0}}, "ground_state": {"method": "r²SCAN", "program": "our DFT code", "energy_above_hull_meV_per_atom": 0, "magnetic_order": "none"}, "notes_on_the_results": {"notes": ["Charges from +1 to −1 were calculated, in a supercell of 112 atoms whose images lie 12.3 Å apart. There, at one mean-value k-point, away from Γ, VASP relaxed 39 defect structures with PBEsol, and then, with r²SCAN, the best at each charge that the defect held. A relaxation stops, often at its first step in the second functional, once it is predicted to gain under 4 meV more in the first or 8 meV in the second, and that gain is counted. One that runs out of steps may have up to 50 meV left. The size correction (after Kumagai and Oba) uses a static permittivity of 11.3 to 13.6 by axis. Each of two sites of Sr had its own search through the charges. The numbers here are for the site Sr1, on which the defect costs least in r²SCAN, to within 0.05 eV, at a charge of 0.", "Aligned by the mean electrostatic potential, HSE06's valence-band top lies 0.80 eV below r²SCAN's, and its conduction-band bottom 0.21 eV above r²SCAN's, whose gap is 4.51 eV with the supercell's settings. Unless it is said below, a deep level stays put while those edges move, so its depth changes by that edge's shift.", "With r²SCAN, VASP also relaxed the states that are stable or nearly so in a larger supercell, of 252 atoms whose images lie 15.6 Å apart, and corrected them likewise. That changed their energies by 0.00 eV at +1, 0.00 eV at 0 with the electron trapped and −0.04 eV at −1. The results include those changes, while the structures, the relaxation that follows a capture and any other state's energy are the first cell's. Counting from the valence-band top, the first cell alone gave (+1/0) at 4.39 eV; (0/−1) unsettled at 4.85 eV. Not all of that is settled.", "The charges' crossing (+1/−1) lies 4.60 eV above the valence-band top.", "At a charge of +1, it has 8 O at 2.36 to 2.60 Å, where Sr had 8 O at 2.53 to 2.79 Å. At a charge of −1, it has 8 O at 2.22 to 2.86 Å, where Sr had 8 O at 2.53 to 2.79 Å, and one O atom has moved 1.4 Å off its site. At a charge of 0 the defect has the localised electron. 32% of its orbital is on one Ge, with 53% in all on three O nearby. The Ge's 4 bonds to O, of 1.76 to 1.80 Å, lengthen by between 0.06 and 0.12 Å. The Ge moves 0.36 Å relative to those neighbours.", "The following capture's numbers are only for information, and aren't settled, since the energy of one of its two charges isn't. At a charge of 0 the defect can capture a hole from the valence-band top, which frees 4.39 eV. The atoms then move, by 4.6 amu^½ Å in mass-weighted distance, and give 2.16 eV to phonons, so the emission peaks at 2.23 eV. Of that relaxation, 0.36 eV is the correction for the cell's size, mostly for the ions' polarisation beyond it. The motion and its forces are only those within the cell. By the forces that set off that motion, the phonons' mean energy is 52 meV, and so the Huang–Rhys factor is 42. That makes the band 0.79 eV wide at half its height in the cold, and 0.90 eV at 300 K. The two states' parabolas cross 0.58 eV up, which is the classical barrier to capture without light. Any error in HSE06's gap passes into these energies.", "The 4f electrons of Tb are held in the core, so any band edge, level or trapping that they would bring is left out. At a charge of −1 the extra electrons spread widely from each of the search's usual starting structures that settled in PBEsol, whose conduction band lies too low. So four distorted starting structures were relaxed again at a k-point where that band lies 0.67 eV higher. The lowest structure that kept those electrons localised was relaxed in r²SCAN at the usual k-point, and kept them there too.", "The levels on the other site are only for information, and are from r²SCAN's energies in the first supercell, counted from HSE06's valence-band top. On Sr2 it costs 0.15 eV more in mid-gap, and has (+1/0) at 4.54 eV; (0/−1) unsettled at 4.93 eV.", "At a charge of 0 the electron is loosely trapped. In our tests such ones came out up to 1.1 eV deeper than in HSE06, so that charge's energy and levels aren't settled.", "These numbers aren't settled, and are only for information. The charges that came out stable are +1, 0 and −1. With the Fermi level at the valence-band top, the formation energy came out at 1.50 eV at a charge of 0. A localised carrier's energy is from an orbital of the distorted cell without it, and moves with its band edge from r²SCAN to HSE06. Counted from the valence-band top, the runs put the level (+1/0) at 4.39 eV and the level (0/−1) at 4.82 eV.", "O₂ is taken as no richer than at 1000 K and 1 bar, and all else is at 0 K. With the Fermi level less than 2.90 eV above the valence-band top its energy is below zero, so it would form until it had pushed the Fermi level back.", "Another form of this crystal is 1 meV per atom lower, so this one may be unstable to a distortion that this supercell can't hold."]}, "run_times": {"this_property": ["Our DFT code, r²SCAN single point (28 atoms, 24 k-points): 16 s on 4 vCPUs (AMD EPYC).", "Our DFT code, HSE06 single point with band energies (28 atoms, 18 k-points, bands at 7 k-points): 3.9 min on 16 vCPUs (AMD EPYC).", "Our DFT code, r²SCAN single point with band energies (28 atoms, 48 k-points, bands at 4 k-points): 10 s on 16 vCPUs (AMD EPYC).", "Our DFT code, r²SCAN DFPT Γ-point phonons, permittivity and Born charges with their ground state (28 atoms, 24 k-points, further k-points of its own for the field's response): 3.1 min on 4 vCPUs (Intel Xeon 6975P-C).", "pydefect, finite-size charge corrections, 53 runs: 2 to 8 s each on 4 vCPUs, summing to 2.3 min.", "Its runs, timed or not, include those on the perfect crystal, and any on an element, but not those behind its hull of competing phases."]}}